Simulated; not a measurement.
{"formula": "Ag2Mo2O7", "space_group": "P-1", "property": "point defect", "of": {"defect": "Nb on Mo's site", "site": ["Mo", "2i", 0.2408, 0.7295, 0.0433]}, "method": {"name": "r²SCAN supercell at one k-point, searched from several starting structures in PBEsol, relaxed in VASP, given its energies by single points in our DFT code, corrected for its size, and set against HSE06's band edges", "program": "VASP 6.6.1 for the supercells' structures, with our DFT code for their energies, our DFT code for the band edges and the permittivity, and pydefect 0.10.1 for the correction", "known_error": "Twenty-four acceptors' levels were 0.26 eV from measured ones on average, and mostly too deep; formation energies were 0.5 eV off for Schottky and Frenkel pairs, nearly all in halides, and a like calculation of neutral oxygen vacancies was 0.8 eV off. All those tests but the oxygen vacancies' had VASP's energies for the supercells, and not our DFT code's. The cells weren't relaxed again in our DFT code, which would usually change the energies only slightly."}, "notes": ["Charges from +1 to −1 were calculated, in a supercell of 88 atoms whose images lie 10.0 Å apart. There, at one mean-value k-point, away from Γ, VASP relaxed eleven defect structures with PBEsol, and then, with r²SCAN, the best at each charge that the defect held. A relaxation stops, often at its first step in the second functional, once it is predicted to gain under 4 meV more in the first or 8 meV in the second, and that gain is counted. One that runs out of steps may have up to 50 meV left. The size correction (after Kumagai and Oba) uses a static permittivity of 10 to 24 by axis. Of two sites it is on the one that is lowest at a charge of −1, by 0.24 eV in PBEsol. Its other charges were started only there, and on another site its levels may differ.", "Where Nb has a partly filled d or f shell, its levels are less sure, since r²SCAN misplaces such a shell.", "The remaining notes are on the crystal's structure and ground state.", "r²SCAN puts Cu's and Ag's filled d levels too high, so such a compound's gap is typically 0.8 to 1.5 eV too narrow, and can close."], "caution": "Some of these results are doubtful; see the notes after them.", "structure": {"cell": {"a": 6.07, "b": 7.523, "c": 7.672, "alpha": 111.51, "beta": 92.5, "gamma": 113.14}, "sites": [["Ag", "2i", 0.2061, 0.2135, 0.2255], ["Ag", "2i", 0.2266, 0.7286, 0.5428], ["Mo", "2i", 0.2408, 0.7295, 0.0433], ["Mo", "2i", 0.3293, 0.3247, 0.7472], ["O", "2i", 0.075, 0.3789, 0.8928], ["O", "2i", 0.1388, 0.7502, 0.8383], ["O", "2i", 0.1669, 0.0537, 0.6667], ["O", "2i", 0.2501, 0.3902, 0.5647], ["O", "2i", 0.3571, 0.6409, 0.2682], ["O", "2i", 0.374, 0.9904, 0.2174], ["O", "2i", 0.4955, 0.3347, 0.0329]], "relaxed_in": "r²SCAN", "starting_structure": "a measured one from the Crystallography Open Database"}, "values": {"host_band_gap_eV": 3.08, "stable_charges": [0, -1], "transition_levels": [{"charges": "0/-1", "above_valence_band_eV": 0.91, "below_conduction_band_eV": 2.17}], "formation_energy_with_fermi_level_at_valence_band_top_eV": {"+1": null, "0": 1.22, "-1": 2.13}, "formation_energy_with_fermi_level_in_mid_gap_eV": 0.59, "growth_for_these_energies": {"chemical_potentials_from_elements_at_0_K_eV": {"Nb": -8.07, "Mo": -5.88}, "in_equilibrium_with": ["elemental Ag", "solid Ag₄Mo₅O₁₇ (structure by analogy)", "solid Nb₁₂MoO₃₃ (structure by analogy)"]}, "unpaired_electrons": {"0": 1, "-1": 0}}, "ground_state": {"method": "r²SCAN", "program": "our DFT code", "energy_above_hull_meV_per_atom": 0, "magnetic_order": "none"}, "notes_on_the_results": {"notes": ["Aligned by the mean electrostatic potential, HSE06's valence-band top lies 0.75 eV below r²SCAN's, and its conduction-band bottom 0.34 eV above r²SCAN's, whose gap is 2.00 eV with the supercell's settings. Unless it is said below, a deep level stays put while those edges move, so its depth changes by that edge's shift.", "The formation energies and levels are from single points in our DFT code with r²SCAN, at the same k-point, on the structures that VASP relaxed: the perfect cell's and the defect's at charges of +1, 0 and −1, and also as the trapped hole distorts it. The elements' energies are our DFT code's too, as the chemical potentials are. The structures, the spins, the orbitals that decide which states count and the relaxation that follows a capture are VASP's. So are r²SCAN's own gap and band edges above.", "It isn't known whether the defect can turn positive.", "At a charge of −1, it has 4 O at 1.84 to 2.02 Å, where Mo had 4 O at 1.74 to 1.93 Å. At a charge of 0, with one unpaired electron and 48% of the atoms' spin on two Ag and two O, it has 6 O at 1.86 to 2.25 Å, where Mo had 6 O at 1.74 to 2.24 Å.", "At a charge of +1 it or the atoms near it can rearrange, but the best such structure that was found didn't come out stable: it has 6 O at 1.93 to 2.03 Å, where Mo had 5 O at 1.74 to 2.21 Å, and lies 0.3 Å off the site, and one O atom has moved 1.0 Å off its site, and two O have formed a bond of 1.56 Å.", "By these energies the crystal can't form from O₂ at 1000 K and 1 bar (−1.10 eV for O), so the growth that needs the least of that gas is taken, whether or not it is the best.", "The following capture's numbers are only for information, and aren't settled, since its level may in truth be shallow. At a charge of 0 the defect can capture an electron from the conduction-band bottom, which frees 2.17 eV. The atoms then move, by 3.1 amu^½ Å in mass-weighted distance, and give 0.32 eV to phonons, so the emission peaks at 1.86 eV. Of that relaxation, 0.17 eV is the correction for the cell's size, mostly for the ions' polarisation beyond it. The motion and its forces are only those within the cell. By the forces that set off that motion, the phonons' mean energy is 56 meV, and so the Huang–Rhys factor is 5.7. That makes the band 0.31 eV wide at half its height in the cold, and 0.35 eV at 300 K. The two states' parabolas cross 2.7 eV up, which is the classical barrier to capture without light. Any error in HSE06's gap passes into these energies.", "With the Fermi level less than 0.95 eV below the conduction-band bottom its energy is below zero, so it would form until it had pushed the Fermi level back.", "The depth of the level (0/−1) is nearly all the valence-band top's move to HSE06's and the size correction, so it may in truth be shallow. Only the nearest neighbours are listed, so longer bonds may be left out. In such a compound of Mo, HSE06's gap may be too wide as well as too narrow, and the levels' depths err with it. The edges' error also passes into the formation energies of charged states, and of those with a shallow or localised carrier.", "Another form of this crystal is 2 meV per atom lower, so this one may be unstable to a distortion that this supercell can't hold.", "With two or more holes, this defect may have a lower structure than the search found, since two O atoms can then bond, and not every pair was tried. So the values that this is likeliest to change aren't given, and the others are for the structures that were found."]}, "run_times": {"this_property": ["Our DFT code, r²SCAN single point (22 atoms, 36 k-points): 15 s on 4 vCPUs (AMD EPYC).", "Our DFT code, HSE06 single point with band energies (22 atoms, 36 k-points, bands at 2 k-points): 2.8 min on 16 vCPUs (AMD EPYC).", "Our DFT code, r²SCAN single point with band energies (22 atoms, 64 k-points, bands at 4 k-points): 10 s on 16 vCPUs (AMD EPYC).", "Our DFT code, r²SCAN DFPT Γ-point phonons, permittivity and Born charges with their ground state (22 atoms, 64 k-points, further k-points of its own for the field's response): 92 s on 16 vCPUs (AMD EPYC).", "pydefect, finite-size charge corrections, 22 runs: 2 to 5 s each on 4 vCPUs, summing to 74 s.", "Our DFT code, r²SCAN single point, 5 runs (88 atoms, 1 k-point): from 37 s (charged cell) to 98 s (spin-polarised) on 4 vCPUs (Intel Xeon), summing to 5.1 min.", "Our DFT code, r²SCAN single point with band energies (22 atoms, 64 k-points, bands at 14 k-points): 48 s on 4 vCPUs (Intel Xeon).", "Its runs, timed or not, include those on the perfect crystal, and any on an element, but not those behind its hull of competing phases."]}}